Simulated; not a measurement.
{"formula": "Hg3SiSe2F6", "space_group": "P-3m1", "property": "phonon spectrum", "method": {"name": "harmonic phonons by finite displacements in r²SCAN+rVV10", "program": "Our DFT code for the forces and phonopy 4.13 for the interpolation, with our own scripts for the force constants and sums", "known_error": "In our tests of r²SCAN, 11 of 136 crystals with a measured structure had an imaginary mode, and in 7 crystals whose lowest mode was at 20i to 73i cm⁻¹, VASP's lay within 9 cm⁻¹ of it."}, "notes": ["The force constants are from frozen waves at 4 distinct wavevectors, on a superlattice that is at least 8 Å across.", "The LO–TO splitting is from Born charges and ε∞ found by perturbation theory in our DFT code with r²SCAN.", "The optical frequencies at Γ are without the shift of the longitudinal modes.", "The zone's boundary is listed only where a wave doubles the cell.", "The dispersion's lines are in the reciprocal axes of the conventional cell, and run from Γ up to the wave that doubles the primitive cell. A point with * is interpolated, which is least sure for the lowest branches, and can make a real mode imaginary. At ζ = 0 the longitudinal modes have their shift for that direction. On a superlattice under 10 Å across, a low mode with * can be off by half or more, as one was in our test of HfVGe. A mode with * that lies below the lowest calculated one may be the interpolation's own error.", "A negative frequency is an imaginary one.", "The values leave out spin–orbit coupling.", "The remaining notes are on the crystal's structure and ground state.", "The gap of a halide in r²SCAN+rVV10 is typically 25 to 35% too narrow, by our tests."], "caution": "Some of these results are doubtful; see the notes after them.", "values": {"has_imaginary_modes": true, "most_imaginary_frequency_cm-1": -55, "most_imaginary_at": "M", "highest_frequency_cm-1": 756, "optical_frequencies_at_gamma_cm-1": [-48, -25, -15, 39, 39, 59, 59, 88, 88, 97, 97, 102, 165, 203, 203, 240, 248, 248, 261, 269, 269, 380, 380, 394, 450, 459, 459, 474, 474, 661, 670, 704, 704], "highest_longitudinal_frequency_at_gamma_cm-1": 756, "frequencies_at_zone_boundary_cm-1": {"M": [-55, -20, -5, 13, 26, 38, 38, 52, 62, 70, 80, 83, 86, 91, 106, 181, 198, 209, 246, 248, 251, 264, 264, 266, 379, 381, 394, 451, 457, 466, 474, 476, 661, 670, 706, 741], "L": [-19, 31, 33, 35, 40, 42, 49, 54, 64, 80, 82, 83, 95, 95, 117, 186, 200, 206, 232, 239, 247, 249, 256, 258, 370, 386, 386, 465, 472, 473, 475, 483, 657, 692, 697, 708], "A": [-18, 16, 18, 18, 34, 43, 43, 68, 68, 88, 88, 96, 97, 97, 121, 171, 198, 198, 241, 241, 245, 253, 253, 258, 370, 385, 385, 463, 463, 473, 473, 474, 657, 694, 694, 742]}, "dispersion_cm-1": {"(ζ, 0, 0)": {"ζ = 0": [-48, -25, -15, 0, 0, 0, 39, 40, 59, 67, 88, 88, 97, 102, 129, 165, 203, 203, 240, 248, 252, 261, 269, 269, 380, 380, 394, 450, 459, 459, 474, 476, 661, 670, 704, 756], "ζ = 1/4*": [-52, -23, -7, -7, 22, 36, 39, 42, 58, 70, 81, 85, 94, 98, 117, 173, 202, 206, 241, 249, 253, 263, 265, 267, 379, 381, 394, 450, 458, 462, 474, 477, 661, 670, 705, 748], "ζ = 1/2": [-55, -20, -5, 13, 26, 38, 38, 52, 62, 70, 80, 83, 86, 91, 106, 181, 198, 209, 246, 248, 251, 264, 264, 266, 379, 381, 394, 451, 457, 466, 474, 476, 661, 670, 706, 741]}, "(ζ, ζ, 0)": {"ζ = 0": [-48, -25, -15, 0, 0, 0, 39, 40, 59, 67, 88, 88, 97, 102, 129, 165, 203, 203, 240, 248, 252, 261, 269, 269, 380, 380, 394, 450, 459, 459, 474, 476, 661, 670, 704, 756], "ζ = 1/3*": [-56, -21, 14, 14, 29, 29, 40, 51, 67, 76, 76, 83, 83, 96, 96, 190, 190, 210, 246, 246, 249, 266, 266, 266, 380, 380, 394, 451, 461, 461, 475, 475, 661, 670, 723, 723], "ζ = 1/2": [-55, -20, -5, 13, 26, 38, 38, 52, 62, 70, 80, 83, 86, 91, 106, 181, 198, 209, 246, 248, 251, 264, 264, 266, 379, 381, 394, 451, 457, 466, 474, 476, 661, 670, 706, 741]}, "(0, 0, ζ)": {"ζ = 0": [-48, -15, 0, 0, 0, 39, 39, 39, 59, 59, 88, 88, 97, 97, 103, 165, 203, 203, 243, 248, 248, 261, 269, 269, 380, 380, 394, 454, 459, 459, 474, 474, 661, 704, 704, 718], "ζ = 1/4*": [-33, -15, -4, -4, 26, 40, 40, 61, 61, 85, 85, 89, 99, 102, 102, 168, 201, 201, 244, 244, 244, 260, 260, 260, 380, 383, 383, 460, 460, 466, 474, 474, 659, 699, 699, 730], "ζ = 1/2": [-18, 16, 18, 18, 34, 43, 43, 68, 68, 88, 88, 96, 97, 97, 121, 171, 198, 198, 241, 241, 245, 253, 253, 258, 370, 385, 385, 463, 463, 473, 473, 474, 657, 694, 694, 742]}}, "density_of_states": {"bin_width_cm-1": 40, "percent_of_modes": [11, 14, 12, 0, 4, 6, 15, 0, 0, 8, 0, 14, 0, 0, 0, 0, 4, 6, 2], "percent_imaginary": 3.9}, "mean_frequency_cm-1": null, "zero_point_energy_meV_per_atom": null, "vibrational_entropy_J_per_K_mol_atoms": null, "isochoric_heat_capacity_J_per_K_mol_atoms": null}, "structure": {"cell": {"a": 7.387, "c": 4.465}, "sites": [["Hg", "3e", 0.5, 0, 0], ["Si", "1b", 0, 0, 0.5], ["Se", "2d", "1/3", "2/3", 0.282], ["F", "6i", 0.109, 0.891, 0.2837]], "relaxed_in": "r²SCAN+rVV10", "starting_structure": "a calculated one, made by putting other elements into a structure from the Materials Project or the Crystallography Open Database and relaxing it with the learned potential PET-OMat"}, "ground_state": {"method": "r²SCAN+rVV10", "program": "our DFT code", "energy_above_hull_meV_per_atom": 84, "magnetic_order": "none"}, "notes_on_the_results": {"notes": ["There are imaginary modes at 4 of the 4 wavevectors that were calculated. The lowest calculated mode is 55i cm⁻¹ at M. It has 99% of its kinetic energy on F, and moves the atoms mostly perpendicular to c. F moves furthest. So the crystal would distort at 0 K, unless zero-point motion prevents it. Heat can make such a structure stable, which harmonic phonons can't show.", "The sums over the modes don't count as values, since they need every mode to be real. With every imaginary mode, which is 3.9% of all, taken as a real one of the same size, the sums over the zone give a mean frequency of 256 cm⁻¹, a zero-point energy of 47.6 meV per atom, and at 298 K an entropy of 34.7 and a heat capacity of 21.0 J/(K·mol of atoms). The lowest gap in the spectrum runs from 129 to 165 cm⁻¹.", "The remaining notes are on the crystal's structure and ground state.", "The crystal lies 84 meV per atom above another structure of this formula, one from our own calculations in space group P-3m1 too but with its atoms arranged differently."]}, "run_times": {"this_property": ["Our DFT code, r²SCAN+rVV10 single point, 13 runs (12 atoms, 72 k-points): 16 to 50 s each on 4 vCPUs (Intel Xeon), summing to 8.8 min.", "Our DFT code, r²SCAN+rVV10 single point, 28 runs (24 atoms, 36 k-points): 8 to 42 s each on 16 vCPUs, summing to 9.8 min.", "Our DFT code, r²SCAN DFPT permittivity and Born charges with their ground state (12 atoms, 45 k-points, further k-points of its own for the field's response): 18 s on 16 vCPUs (Intel Xeon).", "phonopy, phonon spectrum and thermal properties from given force constants (12 atoms): 3 s on 4 vCPUs (AMD EPYC).", "phonopy, phonon density of states from given force constants (12 atoms): 2 s on 4 vCPUs (AMD EPYC).", "phonopy, phonon dispersion from given force constants (12 atoms): 1 s on 4 vCPUs (AMD EPYC).", "Together these used 3.3 vCPU-hours."]}}